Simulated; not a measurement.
{"formula": "C15H18NOP", "space_group": "P2_1", "property": "electric field gradients and quadrupole couplings", "method": {"name": "r²SCAN+rVV10", "program": "dft", "known_error": "In our tests on 74 crystals, 83 quadrupole couplings of various elements lay typically 10% from the measured ones, and within 25% four times in five, though small ones can be far off."}, "notes": ["The gradients are for atoms at rest. Vzz is the tensor's principal value of largest size. A coupling is the size of eQVzz/h, for the isotope's tabulated quadrupole moment Q (Stone, IAEA, INDC(NDS)-0833, 2021). A site's number counts its element's sites in the structure's order.", "Our tests had no ²H, and no ¹⁴N in a molecule. Where water or a CH₃, NH₃ or NH₄ group turns, a measured coupling is an average, and can be far smaller.", "The remaining notes are on the crystal's structure and ground state.", "In a crystal of molecules, the gap in r²SCAN+rVV10 was typically 35 to 45% narrower than by G₀W₀ in our tests."], "caution": "Some of these results are doubtful; see the notes after them.", "values": {"sites": {"C1": {"Vzz_1e21_V_per_m2": 2.62, "asymmetry": 0.34}, "C2": {"Vzz_1e21_V_per_m2": 2.23, "asymmetry": 0.41}, "C3": {"Vzz_1e21_V_per_m2": 2.8, "asymmetry": 0.1}, "C4": {"Vzz_1e21_V_per_m2": -2.62, "asymmetry": 0.83}, "C5": {"Vzz_1e21_V_per_m2": 0.93, "asymmetry": 0.19}, "C6": {"Vzz_1e21_V_per_m2": -1.27, "asymmetry": 0.68}, "C7": {"Vzz_1e21_V_per_m2": 2.06, "asymmetry": 0.21}, "C8": {"Vzz_1e21_V_per_m2": 2.86, "asymmetry": 0.09}, "C9": {"Vzz_1e21_V_per_m2": 1.72, "asymmetry": 0.46}, "C10": {"Vzz_1e21_V_per_m2": -3.5, "asymmetry": 0.13}, "C11": {"Vzz_1e21_V_per_m2": 3.15, "asymmetry": 0.19}, "C12": {"Vzz_1e21_V_per_m2": 2.02, "asymmetry": 0.39}, "C13": {"Vzz_1e21_V_per_m2": 3.22, "asymmetry": 0.19}, "C14": {"Vzz_1e21_V_per_m2": 2.29, "asymmetry": 0.09}, "C15": {"Vzz_1e21_V_per_m2": 4.4, "asymmetry": 0.12}, "H1": {"Vzz_1e21_V_per_m2": 3.7, "asymmetry": 0.22, "isotope": "2H", "quadrupole_coupling_size_MHz": 0.256, "highest_NQR_line_MHz": 0.206}, "H2": {"Vzz_1e21_V_per_m2": 2.8, "asymmetry": 0.07, "isotope": "2H", "quadrupole_coupling_size_MHz": 0.194, "highest_NQR_line_MHz": 0.149}, "H3": {"Vzz_1e21_V_per_m2": 1.62, "asymmetry": 0.06, "isotope": "2H", "quadrupole_coupling_size_MHz": 0.112, "highest_NQR_line_MHz": 0.086}, "H4": {"Vzz_1e21_V_per_m2": 2.58, "asymmetry": 0.04, "isotope": "2H", "quadrupole_coupling_size_MHz": 0.178, "highest_NQR_line_MHz": 0.135}, "H5": {"Vzz_1e21_V_per_m2": 1.64, "asymmetry": 0.06, "isotope": "2H", "quadrupole_coupling_size_MHz": 0.113, "highest_NQR_line_MHz": 0.087}, "H6": {"Vzz_1e21_V_per_m2": 2.74, "asymmetry": 0.03, "isotope": "2H", "quadrupole_coupling_size_MHz": 0.189, "highest_NQR_line_MHz": 0.143}, "H7": {"Vzz_1e21_V_per_m2": 2.9, "asymmetry": 0.1, "isotope": "2H", "quadrupole_coupling_size_MHz": 0.201, "highest_NQR_line_MHz": 0.155}, "H8": {"Vzz_1e21_V_per_m2": 2.85, "asymmetry": 0.09, "isotope": "2H", "quadrupole_coupling_size_MHz": 0.197, "highest_NQR_line_MHz": 0.152}, "H9": {"Vzz_1e21_V_per_m2": 2.84, "asymmetry": 0.06, "isotope": "2H", "quadrupole_coupling_size_MHz": 0.196, "highest_NQR_line_MHz": 0.15}, "H10": {"Vzz_1e21_V_per_m2": 2.85, "asymmetry": 0.03, "isotope": "2H", "quadrupole_coupling_size_MHz": 0.197, "highest_NQR_line_MHz": 0.149}, "H11": {"Vzz_1e21_V_per_m2": 2.81, "asymmetry": 0.03, "isotope": "2H", "quadrupole_coupling_size_MHz": 0.194, "highest_NQR_line_MHz": 0.147}, "H12": {"Vzz_1e21_V_per_m2": 2.68, "asymmetry": 0.08, "isotope": "2H", "quadrupole_coupling_size_MHz": 0.185, "highest_NQR_line_MHz": 0.142}, "H13": {"Vzz_1e21_V_per_m2": 2.88, "asymmetry": 0.06, "isotope": "2H", "quadrupole_coupling_size_MHz": 0.199, "highest_NQR_line_MHz": 0.152}, "H14": {"Vzz_1e21_V_per_m2": 2.94, "asymmetry": 0.05, "isotope": "2H", "quadrupole_coupling_size_MHz": 0.203, "highest_NQR_line_MHz": 0.155}, "H15": {"Vzz_1e21_V_per_m2": 2.92, "asymmetry": 0.07, "isotope": "2H", "quadrupole_coupling_size_MHz": 0.202, "highest_NQR_line_MHz": 0.155}, "H16": {"Vzz_1e21_V_per_m2": 2.74, "asymmetry": 0.08, "isotope": "2H", "quadrupole_coupling_size_MHz": 0.189, "highest_NQR_line_MHz": 0.146}, "H17": {"Vzz_1e21_V_per_m2": 2.89, "asymmetry": 0.07, "isotope": "2H", "quadrupole_coupling_size_MHz": 0.2, "highest_NQR_line_MHz": 0.154}, "H18": {"Vzz_1e21_V_per_m2": 2.72, "asymmetry": 0.08, "isotope": "2H", "quadrupole_coupling_size_MHz": 0.188, "highest_NQR_line_MHz": 0.145}, "P": {"Vzz_1e21_V_per_m2": -11.3, "asymmetry": 0.08}, "O": {"Vzz_1e21_V_per_m2": 17.5, "asymmetry": 0.71, "isotope": "17O", "quadrupole_coupling_size_MHz": 10.8, "highest_NQR_line_MHz": 3.01}, "N": {"Vzz_1e21_V_per_m2": -9.89, "asymmetry": 0.12, "Vzz_axis": "at 89° to the line to its nearest atom, an H", "isotope": "14N", "quadrupole_coupling_size_MHz": 4.89, "highest_NQR_line_MHz": 3.81}}}, "structure": {"cell": {"a": 7.883, "b": 7.528, "c": 11.74, "beta": 106.86}, "sites": [["C", "2a", 0.0335, 0, 0.3084], ["C", "2a", 0.1073, 0.5695, 0.6383], ["C", "2a", 0.1053, 0.5196, 0.5237], ["C", "2a", 0.1527, 0.3621, 0.8793], ["C", "2a", 0.1919, 0.1257, 0.3404], ["C", "2a", 0.2109, 0.3601, 0.0059], ["C", "2a", 0.2212, 0.5944, 0.4673], ["C", "2a", 0.2319, 0.6944, 0.6982], ["C", "2a", 0.2272, 0.2384, 0.8175], ["C", "2a", 0.3416, 0.7231, 0.5272], ["C", "2a", 0.3357, 0.234, 0.0641], ["C", "2a", 0.3479, 0.77, 0.6433], ["C", "2a", 0.3531, 0.1171, 0.879], ["C", "2a", 0.408, 0.1118, 0.0027], ["C", "2a", 0.467, 0.7601, 0.3671], ["H", "2a", 0.0223, 0.0651, 0.131], ["H", "2a", 0.0106, 0.4203, 0.4764], ["H", "2a", 0.0521, 0.0021, 0.9558], ["H", "2a", 0.0766, 0.8698, 0.3482], ["H", "2a", 0.1483, 0.6767, 0.0381], ["H", "2a", 0.1524, 0.2566, 0.301], ["H", "2a", 0.1856, 0.2376, 0.7211], ["H", "2a", 0.217, 0.5523, 0.3783], ["H", "2a", 0.2381, 0.7329, 0.7885], ["H", "2a", 0.2409, 0.1421, 0.4365], ["H", "2a", 0.3, 0.0758, 0.3087], ["H", "2a", 0.3392, 0.7723, 0.299], ["H", "2a", 0.3771, 0.2324, 0.1606], ["H", "2a", 0.4087, 0.0239, 0.8292], ["H", "2a", 0.4461, 0.8667, 0.6886], ["H", "2a", 0.4371, 0.3494, 0.6533], ["H", "2a", 0.5047, 0.0152, 0.0501], ["H", "2a", 0.4872, 0.1227, 0.6307], ["P", "2a", 0.134, 0.5157, 0.0989], ["O", "2a", 0.4561, 0.8121, 0.4811], ["N", "2a", 0.0273, 0.4807, 0.82]], "relaxed_in": "r²SCAN+rVV10", "starting_structure": "a measured one from the Crystallography Open Database"}, "ground_state": {"method": "r²SCAN+rVV10", "program": "dft", "energy_above_hull_meV_per_atom": 197, "magnetic_order": "none"}, "notes_on_the_results": {"notes": ["Among the atoms of N, Vzz lies along 2 different directions.", "By Löwdin's projections, N's p orbital along the axis of Vzz holds 1.69 electrons, and the two across it 1.21 each on average. These counts move charge from anions to cations, so they compare only between sites with like neighbours, and to about 0.03 electron. In our tests such counts followed large changes of a gradient, but not always those of about 10%.", "Where the asymmetry is near 1, Vzz's sign and axis say little."]}, "run_times": {"this_property": ["r²SCAN+rVV10 single point with electric field gradients (72 atoms, 60 k-points): 26 s on 16 vCPUs (AMD EPYC).", "r²SCAN+rVV10 single point (72 atoms, 60 k-points): 62 s on 16 vCPUs (Intel Xeon).", "Together these used 23 vCPU-minutes."]}}